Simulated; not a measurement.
{"material": "amorphous Al₃₀Mg₂₈Si₂₇Zr₁₅ oxynitride with 50% N", "family": "silicate glasses and oxynitrides", "design": {"base": "Al", "second": "Si", "second_percent": 27, "third": "Zr", "third_percent": 15, "fourth": "Mg", "fourth_percent": 28, "nitrogen": 50}, "nominal_atomic_percent": {"Al": 13.3, "Mg": 12.41, "N": 27.84, "O": 27.84, "Si": 11.97, "Zr": 6.65}, "method": "One cell of this glass, which learned potentials quenched from the melt and DFT then relaxed. One cell's values scatter about the glass's. Springs kept the hot anions from pairing. So fast a quench leaves more disorder than a real glass has, and the composition may really crystallise or unmix. VASP then calculated the cells in r²SCAN+rVV10 at one k-point, without spin. A cell counts as relaxed if no force is over 0.15 eV/Å. A learned potential proposes how the ions follow a strain or a field, and directions in which it slides are pinned. That can leave one cell's modulus a fifth too high. The moduli are Voigt's averages, an upper bound. Neighbours are counted within 1.32 times the cation's usual distance to its three nearest anions, and their means are over the cations. The mean bond length averages each kind of bond's median. The formation energy is from the elements' crystals and molecules, whose runs had their own cutoff and k-meshes, with no correction. The electrons' responses are plain r²SCAN's. The spectrum is of independent electrons on a finer mesh, with the empty bands raised by HSE06's shift. Tauc's line is fitted where α is 30,000 to 200,000 per cm, and no gap is given where it ends well below the cells' lowest transitions. The index is at 633 nm, from ε∞ in a finite field, with that spectrum's dispersion.", "check_against_measurements": {"summary": "Against measurements on dense films and bulk glasses of oxides and oxynitrides, this method's mean error, and its root-mean-square error in a change, were: density 1% low and 5% (45 cases); Young's modulus 18% low and 21% (29 cases); index 1% high and 3% (34 cases); dielectric constant κ 3% low and 37% (76 cases); Tauc gap 13% low and 23% (31 cases, and 1 with no value). Over amorphous materials of all sorts, they were 1% high and 2% for 50 bond lengths, and 1% high and 13% for 53 coordination numbers. No formation energy or thermal conductivity was compared.", "properties": {"density": {"bar": "met", "least_change_taken_as_resolved": "12%"}, "Young's modulus": {"bar": "missed, with an error in a change of 21% (23% among films), against a bar of 11% and 64% for predicting no change", "least_change_taken_as_resolved": "26%"}, "refractive index": {"bar": "missed, with an error in a change of 4.1% among films, against a bar of 3.5% and 19% for predicting no change", "least_change_taken_as_resolved": "7%"}, "dielectric constant κ": {"bar": "missed, with an error in a change of 37% (45% among films), against a bar of 15% and 90% for predicting no change", "least_change_taken_as_resolved": "57%"}, "Tauc gap": {"bar": "missed, with an error in a change of 23%, against a bar of 9% and 39% for predicting no change", "least_change_taken_as_resolved": "26%"}, "mean bond length": {"bar": "missed, with an error in a change of 2.7% among films, against a bar of 2% and 22% for predicting no change", "least_change_taken_as_resolved": "4%"}, "mean coordination number": {"bar": "missed, with an error in a change of 13% (15% among films), against a bar of 10% and 69% for predicting no change", "least_change_taken_as_resolved": "17%"}}}, "atoms_in_the_cell": {"Al": 13, "Mg": 12, "N": 27, "O": 27, "Si": 12, "Zr": 6}, "density_g_per_cm3": 3.416, "youngs_modulus_gpa": 161.834, "mean_coordination": 4.442, "mean_bond_length_angstrom": 1.944, "formation_energy_ev_per_atom": -2.177, "static_dielectric_constant": 11.373, "refractive_index": 1.962, "tauc_gap_ev": 4.253, "bulk_modulus_gpa": 127.353, "shear_modulus_gpa": 62.814, "electronic_dielectric_constant": 3.721, "hse06_gap_between_levels_at_gamma_ev": 3.578, "failures": [], "structure_from_the_learned_potential": {"cubic_cell_side_angstrom": 10.447, "positions_angstrom": {"Al": [[1.077, 2.647, 5.158], [0.112, 1.296, 8.183], [6.466, 9.792, 1.818], [2.973, 5.717, 0.331], [6.102, 8.275, 4.386], [9.392, 0.114, 0.413], [5.858, 2.489, 2.012], [2.12, 10.278, 6.872], [3.47, 9.094, 9.67], [6.013, 5.889, 6.261], [3.294, 7.652, 5.412], [4.466, 0.91, 8.804], [2.237, 2.684, 0.374]], "Mg": [[5.262, 0.889, 4.46], [0.898, 4.484, 2.538], [1.176, 8.468, 1.477], [7.642, 0.672, 6.199], [5.677, 3.263, 7.281], [3.202, 4.725, 5.38], [2.197, 0.005, 3.974], [9.432, 6.296, 9.725], [10.298, 3.55, 10.255], [7.65, 8.754, 9.758], [4.847, 5.39, 2.988], [8.819, 3.582, 7.265]], "N": [[1.475, 2.303, 9.185], [5.237, 8.397, 1.451], [2.722, 1.764, 1.834], [7.402, 8.659, 3.08], [7.11, 3.447, 3.051], [1.591, 1.603, 6.667], [9.908, 2.836, 2.118], [5.223, 4.662, 5.074], [5.678, 5.332, 8.113], [4.951, 5.623, 0.661], [6.15, 0.645, 8.134], [2.099, 3.722, 3.99], [5.356, 0.743, 2.375], [1.755, 4.394, 0.695], [7.568, 10.41, 0.467], [7.369, 6.898, 0.151], [10.388, 3.978, 5.815], [7.759, 4.547, 5.7], [4.902, 7.872, 9.314], [2.928, 9.515, 2.374], [4.421, 7.442, 3.884], [4.513, 7.232, 6.735], [1.821, 8.503, 9.948], [5.862, 9.756, 5.445], [3.96, 0.268, 10.379], [8.941, 9.573, 5.425], [9.269, 5.234, 3.288]], "O": [[3.995, 2.426, 8.029], [7.022, 7.211, 5.551], [7.477, 8.568, 7.893], [9.787, 6.397, 5.724], [8.978, 1.598, 7.377], [9.629, 9.129, 9.841], [0.639, 1.244, 4.074], [2.796, 6.944, 1.717], [10.215, 6.931, 0.935], [6.401, 2.224, 5.483], [4.496, 3.461, 2.674], [2.114, 6.37, 5.717], [8.473, 4.529, 0.773], [3.568, 9.992, 7.909], [3.464, 1.51, 4.377], [8.729, 0.57, 3.218], [9.534, 1.521, 9.787], [2.999, 5.99, 8.964], [6.221, 2.778, 0.301], [2.367, 4.135, 7.096], [10.34, 7.42, 8.103], [0.205, 0.234, 1.599], [9.939, 4.753, 8.607], [9.947, 8.495, 3.003], [0.656, 9.963, 7.904], [2.417, 9.229, 5.514], [7.313, 3.411, 8.545]], "Si": [[4.411, 6.52, 8.302], [8.61, 3.894, 2.336], [3.765, 0.402, 1.604], [0.531, 8.7, 9.002], [9.255, 4.993, 5.012], [3.84, 8.08, 2.385], [2.369, 2.661, 7.791], [10.135, 1.303, 2.745], [3.159, 2.659, 3.23], [8.8, 9.446, 3.754], [5.624, 7.219, 0.328], [6.631, 3.704, 4.726]], "Zr": [[0.826, 5.535, 7.065], [6.585, 4.756, 10.019], [8.758, 7.984, 6.496], [5.588, 9.115, 7.284], [7.403, 1.545, 9.422], [8.72, 6.999, 2.123]]}}, "structure_relaxed_by_dft": {"cubic_cell_side_angstrom": 10.434, "positions_angstrom": {"Al": [[1.074, 2.654, 5.156], [0.118, 1.289, 8.171], [6.455, 9.784, 1.815], [2.954, 5.727, 0.323], [6.101, 8.256, 4.385], [9.383, 0.103, 0.419], [5.851, 2.485, 2.007], [2.119, 10.263, 6.872], [3.484, 9.08, 9.666], [6.022, 5.868, 6.242], [3.289, 7.647, 5.406], [4.471, 0.914, 8.798], [2.224, 2.7, 0.37]], "Mg": [[5.242, 0.894, 4.465], [0.893, 4.509, 2.532], [1.174, 8.451, 1.488], [7.618, 0.665, 6.197], [5.673, 3.255, 7.28], [3.194, 4.732, 5.371], [2.179, 0.002, 3.98], [9.457, 6.265, 9.731], [10.261, 3.527, 10.242], [7.655, 8.729, 9.747], [4.791, 5.388, 2.973], [8.808, 3.569, 7.247]], "N": [[1.463, 2.298, 9.176], [5.232, 8.385, 1.451], [2.716, 1.771, 1.82], [7.395, 8.648, 3.07], [7.105, 3.444, 3.036], [1.586, 1.596, 6.663], [9.906, 2.836, 2.098], [5.204, 4.672, 5.04], [5.667, 5.32, 8.094], [4.931, 5.615, 0.641], [6.145, 0.653, 8.111], [2.097, 3.732, 3.981], [5.347, 0.74, 2.382], [1.74, 4.405, 0.683], [7.559, 10.393, 0.465], [7.365, 6.88, 0.171], [10.359, 3.964, 5.799], [7.728, 4.56, 5.695], [4.908, 7.861, 9.298], [2.922, 9.507, 2.375], [4.42, 7.438, 3.886], [4.515, 7.227, 6.717], [1.838, 8.486, 9.951], [5.861, 9.743, 5.438], [3.986, 0.258, 10.37], [8.922, 9.575, 5.417], [9.248, 5.231, 3.281]], "O": [[3.989, 2.433, 8.041], [7.031, 7.199, 5.544], [7.474, 8.581, 7.884], [9.764, 6.386, 5.727], [8.958, 1.581, 7.38], [9.626, 9.104, 9.842], [0.639, 1.255, 4.068], [2.8, 6.924, 1.737], [10.227, 6.916, 0.953], [6.382, 2.232, 5.477], [4.494, 3.454, 2.663], [2.106, 6.373, 5.718], [8.475, 4.508, 0.754], [3.569, 9.985, 7.906], [3.444, 1.507, 4.368], [8.718, 0.577, 3.201], [9.528, 1.505, 9.778], [2.99, 5.993, 8.939], [6.213, 2.766, 0.296], [2.354, 4.119, 7.072], [10.344, 7.396, 8.114], [0.215, 0.228, 1.597], [9.922, 4.732, 8.593], [9.939, 8.482, 3.007], [0.659, 9.941, 7.904], [2.41, 9.216, 5.513], [7.308, 3.409, 8.527]], "Si": [[4.41, 6.51, 8.28], [8.604, 3.889, 2.325], [3.759, 0.408, 1.6], [0.542, 8.681, 9.004], [9.232, 4.987, 5.006], [3.839, 8.076, 2.394], [2.362, 2.654, 7.786], [10.129, 1.309, 2.735], [3.146, 2.663, 3.218], [8.787, 9.441, 3.749], [5.616, 7.205, 0.33], [6.61, 3.711, 4.708]], "Zr": [[0.823, 5.524, 7.058], [6.578, 4.739, 10.0], [8.753, 7.982, 6.489], [5.573, 9.103, 7.274], [7.407, 1.535, 9.402], [8.71, 6.992, 2.116]]}}, "run_times": ["melt and quench on the learned potential PET-MAD-S 1.6 (with VASP's single points, to correct its pressure), 6 runs (97 to 104 atoms): 5,658 to 6,115 s each on 4 vCPUs (AMD EPYC).", "r²SCAN+rVV10 relaxation in VASP, 6 runs (97 to 104 atoms): 170 to 425 s each on 16 vCPUs (AMD EPYC, Intel Xeon).", "r²SCAN response to a field in VASP, 4 runs (97 atoms): 856 to 1,308 s each on 16 vCPUs (AMD EPYC).", "r²SCAN+rVV10 force constants in VASP, 4 runs (97 atoms): 356 to 415 s each on 16 vCPUs (AMD EPYC).", "r²SCAN+rVV10 elastic constants in VASP, 6 runs (97 to 104 atoms): 420 to 968 s each on 16 vCPUs (AMD EPYC, Intel Xeon).", "HSE06 levels in VASP, 4 runs (97 atoms): 99 to 219 s each on 16 vCPUs (AMD EPYC).", "r²SCAN optical spectrum in VASP, 4 runs (97 atoms): 325 to 654 s each on 16 vCPUs (AMD EPYC, Intel Xeon)."]}